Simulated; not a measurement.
{"material": "amorphous SiO₂/largely crystalline HfO₂ with an oxide layer of 75% Nb and 25% Ge", "family": "dipole layers between amorphous silica and largely crystalline hafnia", "design": {"dopant": "Ge", "codopant": "Nb", "share": 75}, "added_cations_1e14_per_cm2": {"Ge": 1.81, "Nb": 5.44}, "method": "Learned potentials made this structure. NEP89 quenched the two films, and PET-MAD relaxed them, and then, with every mass set to 25 u, melted the middle of the stack at 5000 K, held it at 3200 K for 4.5 ps, cooled it to 1400 K in 9 ps and then to 100 K, and relaxed it. r²SCAN at 500 eV (PAW, Γ point, dipole correction) then relaxed it for up to 12 steps, towards 0.12 eV/Å. Atoms tagged 0 stayed where the potentials put them, and those tagged 2 moved as one body. The undoped stacks' and crystalline oxides' values were calculated beforehand in the DFT code, with the same PAW files. A threshold shift is the vacuum step of a blank, which is the same stack with a layer of HfO₂, less this stack's.", "check_against_measurements": "This method missed its check: for six elements, differences between mean shifts were 0.32 V off, where 0.25 was allowed and predicting no change gives 0.44. That supports a large change's direction, and not its size. The other quantities are unchecked. No measured shift was compared for Ge. No measured shift was compared for Nb.", "limits": "There is no silicon channel, gate metal or fixed charge, and the layer was put at the interface by hand. The potentials have no explicit long-range electrostatics. PET-MAD's energies favour large dipoles more than r²SCAN's do, so it probably exaggerates differences between layers. The slab's free faces can set its gap. The melt's height is fixed by an assumed volume for each oxide, which the added thickness mostly repeats.", "note": "This is one small glass. Its step scatters from glass to glass by 0.6 to 1.2 V, depending on the layer, so only the mean of many is a prediction. A state's shares are as the DFT code divides it among the atoms, and another division would give other shares.", "zero_of_the_shifts": "The blank only adds HfO₂ to HfO₂, which should shift nothing, yet its vacuum step lies 0.26 ± 0.05 V from that of the stack with no layer, for an unknown cause. So the zero of these shifts is unsure by about that much, and those from the blank were mostly more negative than the measured ones. This layer's mean shift is negative from the blank and positive from the stack with no layer, so the calculation doesn't show which way it moves a threshold.", "threshold_shift_of_all_cells_V": {"mean": -0.16, "standard_error": 0.061, "cells": 126, "mean_from_the_stack_with_no_layer": 0.1}, "r2SCAN": {"vacuum_step_hafnia_less_silica_eV": -1.645, "slab_gap_eV": 3.71, "highest_filled_state_shares": {"Si": 0.0, "O": 0.95, "Hf": 0.04, "Nb": 0.0, "Ge": 0.0}, "lowest_empty_state_shares": {"Si": 0.0, "O": 0.33, "Hf": 0.08, "Nb": 0.58, "Ge": 0.0}, "threshold_shift_V": -0.447, "largest_force_left_eV_per_angstrom": 0.102, "dopants": {"Ge": {"effective_coordination_number": 3.99, "oxygen_bond_angstrom": 1.754, "share_of_its_oxygens_on_Si": 0.14, "share_of_its_oxygens_on_Hf": 0.43}, "Nb": {"effective_coordination_number": 4.57, "oxygen_bond_angstrom": 1.907, "share_of_its_oxygens_on_Si": 0.29, "share_of_its_oxygens_on_Hf": 0.5}}, "Si_O_Si_bridges": 43, "oxygens_on_one_Si": 10, "O_O_bonds": 0}, "structure_from_the_learned_potentials": {"cell_angstrom": [10.5, 10.5, 30.0], "elements": "Si O Si Si Si O O O O Si O O Si O O O O O Si O O Si O O Si Si O Si O Si O O O O Si O O Si O Si O O O Si Si O Si Si Si O Si O O O Si O O O O O O O O Si O O O O O Si O O O Hf Hf Hf Hf Hf Hf O Hf O Hf O O O O O Hf Hf O O O O Hf O O O Hf O O O O O Hf O O O O Hf Hf Hf Hf O O O O O O O O Hf O Hf O O O Hf O O O O Hf O O O O Hf O Hf O O Hf O O O O O O Nb O Nb Ge O O O O O O Nb Ge O O O O O Nb O Nb Nb O", "tags": "111101100011101111100011001001100010010001111001001111000110010000110111121221211111212122211222211112121211212212112211112112211122112222221222111111111111111111111111111", "positions_angstrom": [[0.386, 6.893, 11.275], [0.179, 10.33, 12.07], [6.456, 8.573, 11.975], [2.661, 7.879, 9.523], [8.864, 7.868, 6.551], [0.26, 2.504, 11.921], [1.865, 7.401, 10.84], [5.533, 2.681, 6.888], [7.373, 4.471, 6.248], [2.384, 2.802, 9.104], [2.275, 8.918, 12.985], [9.132, 3.978, 10.506], [4.494, 4.63, 12.089], [10.433, 10.126, 8.779], [3.429, 0.568, 12.54], [9.166, 1.178, 10.106], [9.704, 7.274, 10.206], [2.955, 1.484, 9.832], [8.179, 7.407, 9.628], [9.747, 3.645, 5.599], [7.304, 3.575, 8.692], [9.928, 2.061, 5.98], [3.578, 4.812, 15.542], [0.01, 7.723, 12.607], [4.35, 5.27, 9.008], [6.373, 3.944, 7.399], [3.375, 9.364, 9.656], [0.784, 9.171, 7.767], [3.167, 4.187, 8.889], [2.809, 5.839, 14.516], [0.55, 5.29, 11.549], [6.188, 0.344, 5.87], [8.029, 0.079, 7.715], [1.421, 7.861, 8.452], [0.165, 3.823, 10.983], [2.064, 2.247, 7.64], [4.922, 0.519, 8.222], [4.523, 1.631, 12.036], [10.311, 8.581, 6.63], [8.949, 4.845, 6.381], [3.718, 6.763, 9.088], [3.45, 8.114, 19.21], [6.854, 7.286, 12.872], [8.436, 4.585, 9.215], [4.097, 0.337, 9.593], [1.906, 10.106, 7.084], [2.13, 1.106, 6.507], [9.879, 1.158, 11.592], [5.07, 1.144, 6.722], [5.334, 5.141, 7.74], [3.757, 9.519, 12.92], [4.807, 8.714, 11.936], [5.16, 0.84, 10.738], [7.609, 5.898, 9.668], [7.746, 10.481, 6.109], [3.649, 1.097, 5.924], [9.071, 6.394, 5.876], [4.869, 5.13, 10.574], [3.91, 3.115, 11.858], [9.815, 1.931, 7.608], [0.899, 1.515, 5.509], [5.649, 1.793, 13.195], [9.45, 4.824, 7.938], [9.256, 0.728, 8.547], [8.181, 7.773, 8.036], [7.981, 8.925, 5.669], [3.399, 5.472, 13.006], [5.901, 4.568, 12.894], [8.751, 1.072, 5.392], [0.668, 9.13, 13.092], [7.177, 8.357, 10.5], [1.026, 3.363, 9.721], [8.892, 8.946, 20.146], [7.058, 9.098, 24.179], [5.479, 7.398, 18.948], [8.808, 6.514, 23.08], [5.306, 1.262, 23.077], [3.809, 5.014, 20.536], [5.306, 6.512, 23.081], [6.992, 8.832, 18.434], [7.11, 4.955, 20.449], [8.361, 1.761, 17.31], [8.822, 2.305, 19.323], [5.384, 6.328, 20.926], [1.805, 10.393, 24.548], [8.747, 3.734, 20.807], [0.061, 5.106, 22.601], [10.322, 6.385, 19.139], [0.057, 9.101, 24.18], [1.806, 6.512, 23.084], [0.053, 10.355, 22.596], [8.931, 9.44, 17.103], [1.862, 5.996, 20.749], [3.555, 10.35, 22.593], [0.057, 3.849, 24.182], [7.058, 2.375, 22.79], [1.804, 2.699, 24.605], [7.305, 6.366, 18.907], [8.907, 7.65, 18.258], [3.536, 0.786, 19.011], [2.196, 6.026, 17.872], [8.808, 7.95, 24.607], [0.2, 3.301, 19.393], [5.306, 10.391, 24.55], [7.104, 9.974, 20.474], [0.058, 7.631, 22.79], [5.382, 10.234, 16.808], [6.89, 0.843, 18.991], [8.805, 10.392, 24.554], [3.546, 9.918, 20.468], [8.808, 1.263, 23.079], [3.557, 9.098, 24.178], [0.081, 10.065, 20.435], [1.806, 7.952, 24.608], [5.291, 0.933, 20.978], [8.616, 1.382, 12.537], [7.059, 10.348, 22.594], [3.556, 7.625, 22.792], [5.406, 8.923, 20.462], [1.724, 1.018, 20.916], [9.889, 4.03, 16.342], [5.271, 2.309, 19.406], [0.056, 2.383, 22.787], [1.794, 1.986, 19.002], [9.535, 6.792, 16.532], [7.058, 7.625, 22.79], [8.804, 5.141, 24.551], [0.327, 9.975, 16.473], [8.821, 0.966, 20.87], [3.209, 7.336, 15.007], [5.307, 2.699, 24.604], [3.553, 5.098, 22.598], [10.338, 4.995, 20.548], [5.373, 3.74, 20.856], [7.054, 5.099, 22.596], [3.556, 2.376, 22.79], [5.305, 5.14, 24.554], [3.555, 3.847, 24.181], [8.808, 2.7, 24.607], [1.804, 1.264, 23.076], [0.032, 1.301, 15.81], [5.307, 7.95, 24.604], [7.057, 3.847, 24.179], [1.806, 5.142, 24.56], [4.824, 3.02, 17.518], [8.75, 6.182, 21.075], [2.38, 9.624, 16.604], [4.932, 7.685, 17.052], [4.525, 9.578, 14.352], [7.11, 5.699, 13.872], [2.107, 3.059, 17.296], [3.498, 4.276, 17.329], [10.086, 5.548, 15.448], [1.671, 8.895, 20.656], [0.491, 8.605, 18.276], [1.198, 5.64, 14.71], [7.984, 2.581, 14.717], [7.483, 0.05, 15.299], [3.188, 3.368, 19.629], [7.264, 1.021, 13.713], [9.238, 2.466, 15.921], [4.534, 5.489, 18.688], [0.148, 0.731, 18.737], [8.989, 5.433, 14.07], [0.253, 9.32, 14.632], [7.073, 3.363, 19.094], [7.163, 10.426, 17.178], [6.47, 5.942, 15.437], [1.676, 7.306, 19.047], [3.953, 8.83, 16.005], [7.011, 9.889, 12.696]]}, "structure_after_r2SCAN": {"cell_angstrom": [10.5, 10.5, 30.0], "elements": "Si O Si Si Si O O O O Si O O Si O O O O O Si O O Si O O Si Si O Si O Si O O O O Si O O Si O Si O O O Si Si O Si Si Si O Si O O O Si O O O O O O O O Si O O O O O Si O O O Hf Hf Hf Hf Hf Hf O Hf O Hf O O O O O Hf Hf O O O O Hf O O O Hf O O O O O Hf O O O O Hf Hf Hf Hf O O O O O O O O Hf O Hf O O O Hf O O O O Hf O O O O Hf O Hf O O Hf O O O O O O Nb O Nb Ge O O O O O O Nb Ge O O O O O Nb O Nb Nb O", "tags": "111101100011101111100011001001100010010001111001001111000110010000110111121221211111212122211222211112121211212212112211112112211122112222221222111111111111111111111111111", "positions_angstrom": [[0.391, 6.842, 11.258], [0.237, 10.273, 12.096], [6.479, 8.435, 11.956], [2.657, 7.872, 9.523], [8.864, 7.868, 6.551], [0.216, 2.463, 11.961], [1.865, 7.361, 10.829], [5.533, 2.681, 6.888], [7.373, 4.471, 6.248], [2.384, 2.802, 9.104], [2.307, 8.793, 13.0], [9.13, 3.95, 10.502], [4.575, 4.5, 12.079], [10.433, 10.126, 8.779], [3.514, 0.428, 12.614], [9.187, 1.156, 10.117], [9.721, 7.23, 10.181], [2.983, 1.488, 9.827], [8.194, 7.382, 9.615], [9.747, 3.645, 5.599], [7.304, 3.575, 8.692], [9.928, 2.061, 5.98], [3.647, 4.505, 15.559], [0.004, 7.66, 12.59], [4.35, 5.27, 9.008], [6.373, 3.944, 7.399], [3.365, 9.357, 9.668], [0.784, 9.171, 7.767], [3.167, 4.187, 8.889], [2.885, 5.563, 14.551], [0.55, 5.245, 11.55], [6.188, 0.344, 5.87], [8.029, 0.079, 7.715], [1.421, 7.861, 8.452], [0.151, 3.774, 11.008], [2.064, 2.247, 7.64], [4.922, 0.519, 8.222], [4.604, 1.496, 12.104], [10.311, 8.581, 6.63], [8.949, 4.845, 6.381], [3.718, 6.763, 9.088], [3.55, 7.672, 19.234], [6.952, 7.123, 12.778], [8.443, 4.572, 9.214], [4.104, 0.322, 9.598], [1.906, 10.106, 7.084], [2.13, 1.106, 6.507], [9.898, 1.084, 11.606], [5.07, 1.144, 6.722], [5.334, 5.141, 7.74], [3.802, 9.361, 12.949], [4.83, 8.56, 11.936], [5.18, 0.744, 10.761], [7.612, 5.88, 9.669], [7.746, 10.481, 6.109], [3.649, 1.097, 5.924], [9.071, 6.394, 5.876], [4.867, 5.071, 10.573], [4.011, 2.979, 11.884], [9.815, 1.931, 7.608], [0.899, 1.515, 5.509], [5.72, 1.632, 13.277], [9.45, 4.824, 7.938], [9.256, 0.728, 8.547], [8.181, 7.773, 8.036], [7.981, 8.925, 5.669], [3.488, 5.294, 13.036], [6.004, 4.425, 12.842], [8.751, 1.072, 5.392], [0.704, 9.037, 13.098], [7.192, 8.332, 10.475], [1.032, 3.316, 9.762], [9.018, 8.496, 20.144], [7.186, 8.589, 24.187], [5.587, 6.967, 18.916], [8.936, 6.005, 23.088], [5.433, 0.754, 23.085], [3.923, 4.575, 20.532], [5.434, 6.003, 23.089], [7.107, 8.407, 18.42], [7.221, 4.506, 20.451], [8.485, 1.394, 17.343], [8.943, 1.854, 19.364], [5.502, 5.863, 20.934], [1.932, 9.884, 24.556], [8.872, 3.28, 20.812], [0.189, 4.597, 22.608], [10.428, 5.967, 19.165], [0.185, 8.592, 24.188], [1.934, 6.004, 23.092], [0.181, 9.846, 22.603], [9.048, 9.056, 17.129], [1.977, 5.527, 20.769], [3.682, 9.841, 22.601], [0.185, 3.34, 24.189], [7.186, 1.866, 22.797], [1.932, 2.19, 24.613], [7.417, 5.934, 18.919], [9.006, 7.239, 18.272], [3.677, 0.342, 19.029], [2.309, 5.556, 17.919], [8.936, 7.441, 24.615], [0.339, 2.84, 19.424], [5.434, 9.882, 24.558], [7.219, 9.514, 20.47], [0.186, 7.122, 22.797], [5.518, 9.87, 16.822], [7.042, 0.412, 19.012], [8.932, 9.883, 24.562], [3.661, 9.457, 20.475], [8.936, 0.754, 23.087], [3.685, 8.59, 24.186], [0.214, 9.605, 20.433], [1.934, 7.444, 24.616], [5.428, 0.458, 20.981], [8.607, 1.214, 12.532], [7.186, 9.84, 22.602], [3.684, 7.116, 22.8], [5.525, 8.465, 20.452], [1.855, 0.529, 20.912], [10.023, 3.72, 16.359], [5.388, 1.861, 19.414], [0.184, 1.874, 22.794], [1.931, 1.547, 18.984], [9.63, 6.444, 16.53], [7.185, 7.116, 22.798], [8.931, 4.632, 24.559], [0.43, 9.661, 16.529], [8.956, 0.492, 20.887], [3.239, 7.065, 15.053], [5.434, 2.19, 24.612], [3.681, 4.589, 22.606], [10.463, 4.543, 20.552], [5.473, 3.287, 20.848], [7.182, 4.59, 22.604], [3.684, 1.867, 22.798], [5.432, 4.631, 24.562], [3.683, 3.338, 24.189], [8.936, 2.191, 24.615], [1.932, 0.756, 23.084], [0.181, 1.009, 15.904], [5.435, 7.441, 24.612], [7.185, 3.338, 24.187], [1.934, 4.633, 24.568], [4.952, 2.615, 17.523], [8.87, 5.711, 21.08], [2.479, 9.343, 16.659], [4.991, 7.342, 17.062], [4.563, 9.323, 14.384], [7.226, 5.55, 13.797], [2.246, 2.609, 17.283], [3.614, 3.855, 17.319], [10.171, 5.215, 15.429], [1.772, 8.407, 20.68], [0.615, 8.181, 18.282], [1.277, 5.341, 14.702], [8.112, 2.304, 14.798], [7.643, -0.251, 15.31], [3.297, 2.93, 19.626], [7.326, 0.812, 13.773], [9.371, 2.147, 15.983], [4.658, 5.057, 18.683], [0.29, 0.278, 18.724], [9.081, 5.142, 14.042], [0.303, 9.152, 14.646], [7.191, 2.918, 19.12], [7.305, 10.044, 17.171], [6.597, 5.814, 15.36], [1.772, 6.865, 19.059], [4.03, 8.533, 16.033], [7.006, 9.724, 12.739]]}, "run_times": ["melt and quench of 2 cells with the learned potential PET-MAD, 64 runs (171 atoms): 3,231 to 6,951 s each on 4 vCPUs (AMD EPYC).", "r²SCAN relaxation, 127 runs (171 atoms): 97 to 907 s each on 16 vCPUs (AMD EPYC, Intel Xeon).", "HSE06 single point, 4 runs (171 atoms): 388 to 1,281 s each on 16 vCPUs (AMD EPYC, Intel Xeon)."]}